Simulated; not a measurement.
{"series": "Ions by the loss of O from MO2, in the gas", "what_changes": "the central atom, M", "about": "These values are gathered from the members' own records, and the series may have further members that aren't given here. A pair of members is compared in the methods that have both. The methods disagree on it if two put it in opposite orders, each by more than any stated margin, and it's otherwise too close to tell if one is within that margin. Signs are counted likewise. A percentage is null where the mean size is within the margin. Agreement between methods doesn't show that they're right.", "quantities": [{"quantity": "the threshold at 0 K of dissociative attachment, with the electron on what is lost, in eV", "methods_and_checks": ["A threshold is the least energy that an electron has to bring for the parts at rest, with no barrier or resonance calculated, and a negative one means that the step gives out energy. Single points in PySCF, in a triple-zeta basis with diffuse functions (quadruple zeta for CCSD(T)), on ωB97X-D3(BJ) structures, with a shared spin–orbit shift and, unless the value is vertical, zero-point energy. A member may never have been made. Each ion has the lowest form that any start reached. Other isomers weren't searched for, and may lie lower. Thresholds of attachment aren't checked against measurements."], "members": [{"member": "e⁻ + ZrO2 → ZrO + O⁻", "note": "The methods disagree on the spin of ZrO: the triplet is lower in PBE0-D3(BJ) and r²SCAN-D4, by up to 0.09 eV. The relaxed ZrO is taken as the singlet in every method. In ωB97M-V, ZrO is a mixture of spins (⟨S²⟩ is 0.49, against 0.00 for a pure singlet), and no energy is corrected for that.", "ωB97M-V": 4.92, "PBE0-D3(BJ)": 5.02, "r²SCAN-D4": 5.14, "B2GP-PLYP-D3(BJ)": 5.15, "CCSD(T)": 5.03}, {"member": "e⁻ + HfO2 → HfO + O⁻", "ωB97M-V": 3.81, "PBE0-D3(BJ)": 4.08, "r²SCAN-D4": 4.52, "B2GP-PLYP-D3(BJ)": 4.06, "CCSD(T)": 3.92}, {"member": "e⁻ + VO2 → VO + O⁻", "note": "ωB97M-V is 0.45 eV from CCSD(T) for this value, so the main value is unsure. CCSD(T) is unsure, since its triples move it by 0.79 eV for this value.", "ωB97M-V": 3.88, "PBE0-D3(BJ)": 3.8, "r²SCAN-D4": 4.32, "B2GP-PLYP-D3(BJ)": 4.38, "CCSD(T)": 4.34}, {"member": "e⁻ + NbO2 → NbO + O⁻", "note": "ωB97M-V is 0.35 eV from CCSD(T) for this value, so the main value is unsure.", "ωB97M-V": 4.9, "PBE0-D3(BJ)": 4.9, "r²SCAN-D4": 5.15, "B2GP-PLYP-D3(BJ)": 5.36, "CCSD(T)": 5.25}, {"member": "e⁻ + TaO2 → TaO + O⁻", "ωB97M-V": 5.04, "PBE0-D3(BJ)": 5.43, "r²SCAN-D4": 5.62, "B2GP-PLYP-D3(BJ)": 5.48, "CCSD(T)": 5.26}, {"member": "e⁻ + CrO2 → CrO + O⁻", "note": "ωB97M-V is 0.61 eV from CCSD(T) for this value, so the main value is unsure. CCSD(T) is unsure, since its triples move it by 1.04 eV for this value. Its own record has more doubts.", "ωB97M-V": 3.58, "PBE0-D3(BJ)": 3.57, "r²SCAN-D4": 3.95, "B2GP-PLYP-D3(BJ)": 4.67, "CCSD(T)": 4.19}, {"member": "e⁻ + MoO2 → MoO + O⁻", "note": "CCSD(T) is unsure, since its triples move it by 0.61 eV for this value.", "ωB97M-V": 4.78, "PBE0-D3(BJ)": 4.79, "r²SCAN-D4": 5.06, "B2GP-PLYP-D3(BJ)": 5.27, "CCSD(T)": 5.08}, {"member": "e⁻ + WO2 → WO + O⁻", "note": "The methods disagree on the spin of WO: the singlet is lower in r²SCAN-D4, by up to 0.03 eV. The relaxed WO is taken as the triplet in every method. In ωB97M-V, WO2 is a mixture of spins (⟨S²⟩ is 0.44, against 0.00 for a pure singlet), and no energy is corrected for that.", "ωB97M-V": 5.09, "PBE0-D3(BJ)": 5.38, "r²SCAN-D4": 5.84, "B2GP-PLYP-D3(BJ)": 5.51, "CCSD(T)": 5.32}, {"member": "e⁻ + MnO2 → MnO + O⁻", "note": "ωB97M-V is 0.65 eV from CCSD(T) for this value, so the main value is unsure. CCSD(T) is unsure, since its triples move it by 1.09 eV for this value. Its own record has more doubts.", "ωB97M-V": 2.4, "PBE0-D3(BJ)": 2.48, "r²SCAN-D4": 3.19, "B2GP-PLYP-D3(BJ)": 2.93, "CCSD(T)": 3.05}, {"member": "e⁻ + ReO2 → ReO + O⁻", "note": "The methods disagree on the spin of ReO: the doublet is lower in r²SCAN-D4, by up to 0.04 eV. The relaxed ReO is taken as the quartet in every method. The methods disagree on the spin of ReO: the sextet is lower in PBE0-D3(BJ) and r²SCAN-D4, by up to 0.15 eV. The relaxed ReO is taken as the quartet in every method. Its own record has more doubts.", "ωB97M-V": 5.16, "PBE0-D3(BJ)": 5.5, "r²SCAN-D4": 5.79, "B2GP-PLYP-D3(BJ)": 5.61, "CCSD(T)": 5.41}, {"member": "e⁻ + FeO2 → FeO + O⁻", "note": "ωB97M-V is 0.81 eV from CCSD(T) for this value, so the main value is unsure. CCSD(T) is unsure, since its triples move it by 0.82 eV for this value. Its own record has more doubts.", "ωB97M-V": 2.14, "PBE0-D3(BJ)": 2.39, "r²SCAN-D4": 3.11, "B2GP-PLYP-D3(BJ)": 2.89, "CCSD(T)": 2.96}, {"member": "e⁻ + RuO2 → RuO + O⁻", "note": "ωB97M-V is 0.38 eV from CCSD(T) for this value, so the main value is unsure. CCSD(T) is unsure, since its triples move it by 0.91 eV for this value.", "ωB97M-V": 3.76, "PBE0-D3(BJ)": 3.59, "r²SCAN-D4": 3.67, "B2GP-PLYP-D3(BJ)": 4.2, "CCSD(T)": 4.13}, {"member": "e⁻ + OsO2 → OsO + O⁻", "note": "The methods disagree on the spin of OsO: the triplet is lower in B2GP-PLYP-D3(BJ), by up to 0.03 eV. The relaxed OsO is taken as the singlet in every method. The methods disagree on the spin of OsO: the quintet is lower in PBE0-D3(BJ) and r²SCAN-D4, by up to 0.13 eV. The relaxed OsO is taken as the singlet in every method. Its own record has more doubts.", "ωB97M-V": 4.87, "PBE0-D3(BJ)": 5.08, "r²SCAN-D4": 5.36, "B2GP-PLYP-D3(BJ)": 5.32, "CCSD(T)": 5.09}, {"member": "e⁻ + CoO2 → CoO + O⁻", "note": "The sextet of CoO2 lies too close to its quartet to be sure of its spin. In ωB97M-V, CoO2 is a mixture of spins (⟨S²⟩ is 4.63, against 3.75 for a pure quartet), and no energy is corrected for that. Its own record has more doubts.", "ωB97M-V": 1.85, "PBE0-D3(BJ)": 2.13, "r²SCAN-D4": 2.38, "B2GP-PLYP-D3(BJ)": 2.59, "CCSD(T)": 1.89}, {"member": "e⁻ + RhO2 → RhO + O⁻", "note": "ωB97M-V is 1.03 eV from CCSD(T) for this value, so the main value is unsure. CCSD(T) is unsure, since its triples move it by 1.08 eV for this value.", "ωB97M-V": 2.26, "PBE0-D3(BJ)": 2.56, "r²SCAN-D4": 3.14, "B2GP-PLYP-D3(BJ)": 3.4, "CCSD(T)": 3.3}, {"member": "e⁻ + IrO2 → IrO + O⁻", "note": "The methods disagree on the spin of IrO: the doublet is lower in r²SCAN-D4, by up to 0.04 eV. The relaxed IrO is taken as the quartet in every method. ωB97M-V is 0.58 eV from CCSD(T) for this value, so the main value is unsure. Its own record has more doubts.", "ωB97M-V": 3.76, "PBE0-D3(BJ)": 3.91, "r²SCAN-D4": 4.29, "B2GP-PLYP-D3(BJ)": 4.4, "CCSD(T)": 4.34}, {"member": "e⁻ + NiO2 → NiO + O⁻", "note": "The methods disagree on the spin of NiO2: in CCSD(T) the triplet, at the anion's structure, is 0.06 eV below the relaxed quintet that is given, in electronic energy. The methods disagree on the spin of NiO2: the triplet is lower in r²SCAN-D4, by up to 0.21 eV. The relaxed NiO2 is taken as the quintet in every method. The methods disagree on the spin of NiO2: the singlet is lower in r²SCAN-D4, by up to 0.29 eV. The relaxed NiO2 is taken as the quintet in every method. Its own record has more doubts.", "ωB97M-V": 1.54, "PBE0-D3(BJ)": 1.71, "r²SCAN-D4": 1.7, "B2GP-PLYP-D3(BJ)": 1.85, "CCSD(T)": 1.27}, {"member": "e⁻ + PdO2 → PdO + O⁻", "note": "The quintet of PdO2 lies too close to its triplet to be sure of its spin. The singlet of PdO2 lies too close to its triplet to be sure of its spin. Its own record has more doubts.", "ωB97M-V": 0.82, "PBE0-D3(BJ)": 1.25, "r²SCAN-D4": 1.78, "B2GP-PLYP-D3(BJ)": 0.96}, {"member": "e⁻ + PtO2 → PtO + O⁻", "note": "ωB97M-V is 0.94 eV from CCSD(T) for this value, so the main value is unsure. CCSD(T) is unsure, since its triples move it by 0.96 eV for this value.", "ωB97M-V": 2.87, "PBE0-D3(BJ)": 3.1, "r²SCAN-D4": 3.55, "B2GP-PLYP-D3(BJ)": 4.0, "CCSD(T)": 3.8}, {"member": "e⁻ + CuO2 → CuO + O⁻", "note": "The double hybrid lies 0.74 eV outside the other functionals' range for this value. Either side may be wrong, as where one determinant describes a species badly. The doublet of CuO2 lies too close to its quartet to be sure of its spin.", "ωB97M-V": 1.06, "PBE0-D3(BJ)": 1.36, "r²SCAN-D4": 1.86, "B2GP-PLYP-D3(BJ)": 0.32, "CCSD(T)": 1.07}, {"member": "e⁻ + BO2 → BO + O⁻", "ωB97M-V": 4.2, "PBE0-D3(BJ)": 4.3, "r²SCAN-D4": 4.3, "B2GP-PLYP-D3(BJ)": 4.03, "CCSD(T)": 4.03}, {"member": "e⁻ + AlO2 → AlO + O⁻", "ωB97M-V": 2.34, "PBE0-D3(BJ)": 2.36, "r²SCAN-D4": 2.54, "B2GP-PLYP-D3(BJ)": 2.53, "CCSD(T)": 2.41}, {"member": "e⁻ + GaO2 → GaO + O⁻", "ωB97M-V": 1.47, "PBE0-D3(BJ)": 1.66, "r²SCAN-D4": 1.87, "B2GP-PLYP-D3(BJ)": 1.8, "CCSD(T)": 1.68}, {"member": "e⁻ + InO2 → InO + O⁻", "ωB97M-V": 0.77, "PBE0-D3(BJ)": 0.95, "r²SCAN-D4": 1.28, "B2GP-PLYP-D3(BJ)": 0.99, "CCSD(T)": 1.05}, {"member": "e⁻ + CO2 → CO + O⁻", "ωB97M-V": 3.97, "PBE0-D3(BJ)": 4.35, "r²SCAN-D4": 4.36, "B2GP-PLYP-D3(BJ)": 4.11, "CCSD(T)": 3.96}, {"member": "e⁻ + SiO2 → SiO + O⁻", "ωB97M-V": 2.77, "PBE0-D3(BJ)": 2.93, "r²SCAN-D4": 3.09, "B2GP-PLYP-D3(BJ)": 2.99, "CCSD(T)": 2.95}, {"member": "e⁻ + GeO2 → GeO + O⁻", "ωB97M-V": 1.32, "PBE0-D3(BJ)": 1.55, "r²SCAN-D4": 1.66, "B2GP-PLYP-D3(BJ)": 1.58, "CCSD(T)": 1.58}, {"member": "e⁻ + SnO2 → SnO + O⁻", "ωB97M-V": 0.81, "PBE0-D3(BJ)": 0.99, "r²SCAN-D4": 1.12, "B2GP-PLYP-D3(BJ)": 0.96, "CCSD(T)": 1.04}, {"member": "e⁻ + PbO2 → PbO + O⁻", "ωB97M-V": 0.11, "PBE0-D3(BJ)": 0.28, "r²SCAN-D4": 0.4, "B2GP-PLYP-D3(BJ)": 0.17, "CCSD(T)": 0.28}, {"member": "e⁻ + NO2 → NO + O⁻", "ωB97M-V": 1.63, "PBE0-D3(BJ)": 2.0, "r²SCAN-D4": 2.12, "B2GP-PLYP-D3(BJ)": 1.73, "CCSD(T)": 1.62}, {"member": "e⁻ + PO2 → PO + O⁻", "ωB97M-V": 3.64, "PBE0-D3(BJ)": 3.78, "r²SCAN-D4": 3.95, "B2GP-PLYP-D3(BJ)": 3.73, "CCSD(T)": 3.71}, {"member": "e⁻ + AsO2 → AsO + O⁻", "ωB97M-V": 2.04, "PBE0-D3(BJ)": 2.25, "r²SCAN-D4": 2.43, "B2GP-PLYP-D3(BJ)": 2.19, "CCSD(T)": 2.23}, {"member": "e⁻ + SbO2 → SbO + O⁻", "ωB97M-V": 1.55, "PBE0-D3(BJ)": 1.67, "r²SCAN-D4": 1.78, "B2GP-PLYP-D3(BJ)": 1.51, "CCSD(T)": 1.59}, {"member": "e⁻ + SO2 → SO + O⁻", "ωB97M-V": 4.05, "PBE0-D3(BJ)": 3.94, "r²SCAN-D4": 3.93, "B2GP-PLYP-D3(BJ)": 4.0, "CCSD(T)": 4.12}, {"member": "e⁻ + SeO2 → SeO + O⁻", "ωB97M-V": 2.5, "PBE0-D3(BJ)": 2.53, "r²SCAN-D4": 2.61, "B2GP-PLYP-D3(BJ)": 2.71, "CCSD(T)": 2.83}, {"member": "e⁻ + TeO2 → TeO + O⁻", "note": "ωB97M-V is 0.42 eV from CCSD(T) for this value, so the main value is unsure.", "ωB97M-V": 2.1, "PBE0-D3(BJ)": 2.14, "r²SCAN-D4": 2.27, "B2GP-PLYP-D3(BJ)": 2.39, "CCSD(T)": 2.52}, {"member": "e⁻ + ClO2 → ClO + O⁻", "ωB97M-V": 0.95, "PBE0-D3(BJ)": 1.21, "r²SCAN-D4": 1.34, "B2GP-PLYP-D3(BJ)": 1.11, "CCSD(T)": 1.03}, {"member": "e⁻ + BrO2 → BrO + O⁻", "ωB97M-V": 0.43, "PBE0-D3(BJ)": 0.69, "r²SCAN-D4": 0.87, "B2GP-PLYP-D3(BJ)": 0.77, "CCSD(T)": 0.7}, {"member": "e⁻ + IO2 → IO + O⁻", "note": "ωB97M-V is 0.39 eV from CCSD(T) for this value, so the main value is unsure.", "ωB97M-V": 0.74, "PBE0-D3(BJ)": 0.96, "r²SCAN-D4": 1.17, "B2GP-PLYP-D3(BJ)": 1.19, "CCSD(T)": 1.13}], "agreement": {"margin": 0.05, "all methods": {"on_each_member's_sign": {"agree": 39, "disagree": 0}, "on_each_pair's_order": {"agree": 650, "disagree": 68, "too_close_to_tell": 23}}, "PBE0-D3(BJ) against ωB97M-V": {"on_each_member's_sign": {"agree": 39, "disagree": 0}, "on_each_pair's_order": {"agree": 708, "disagree": 8, "too_close_to_tell": 25}, "mean_difference": 0.172, "mean_absolute_difference_as_percent_of_the_mean_size": 7.0, "mean_absolute_difference_in_changes_between_members_as_percent_of_their_mean_size": 9.0}, "r²SCAN-D4 against ωB97M-V": {"on_each_member's_sign": {"agree": 39, "disagree": 0}, "on_each_pair's_order": {"agree": 685, "disagree": 26, "too_close_to_tell": 30}, "mean_difference": 0.426, "mean_absolute_difference_as_percent_of_the_mean_size": 16.1, "mean_absolute_difference_in_changes_between_members_as_percent_of_their_mean_size": 16.5}, "B2GP-PLYP-D3(BJ) against ωB97M-V": {"on_each_member's_sign": {"agree": 39, "disagree": 0}, "on_each_pair's_order": {"agree": 674, "disagree": 45, "too_close_to_tell": 22}, "mean_difference": 0.332, "mean_absolute_difference_as_percent_of_the_mean_size": 14.1, "mean_absolute_difference_in_changes_between_members_as_percent_of_their_mean_size": 20.6}, "CCSD(T) against ωB97M-V": {"on_each_member's_sign": {"agree": 38, "disagree": 0}, "on_each_pair's_order": {"agree": 645, "disagree": 32, "too_close_to_tell": 26}, "mean_difference": 0.266, "mean_absolute_difference_as_percent_of_the_mean_size": 10.5, "mean_absolute_difference_in_changes_between_members_as_percent_of_their_mean_size": 16.9}}}, {"quantity": "the threshold at 0 K of dissociative ionisation, in eV", "methods_and_checks": ["A threshold is the least energy that an electron has to bring for the parts at rest, with no barrier or resonance calculated, and a negative one means that the step gives out energy. Single points in PySCF, in a triple-zeta basis with diffuse functions (quadruple zeta for CCSD(T)), on ωB97X-D3(BJ) structures, with a shared spin–orbit shift and, unless the value is vertical, zero-point energy. A member may never have been made. Each ion has the lowest form that any start reached. Other isomers weren't searched for, and may lie lower. The check that follows covers only the members that are marked as within it. On 16 measured thresholds of dissociative ionisation (of halomethanes, three hydrides and three carbonyls), ωB97M-V is off by a mean of 0.25 eV (2.1%), which passes the limit of 3% that was set beforehand, as do its trends."], "members": [{"member": "e⁻ + ZrO2 → ZrO⁺ + O + 2 e⁻", "ωB97M-V": 13.07, "PBE0-D3(BJ)": 13.09, "r²SCAN-D4": 13.4, "B2GP-PLYP-D3(BJ)": 13.29, "CCSD(T)": 13.31}, {"member": "e⁻ + HfO2 → HfO⁺ + O + 2 e⁻", "ωB97M-V": 13.26, "PBE0-D3(BJ)": 13.17, "r²SCAN-D4": 13.6, "B2GP-PLYP-D3(BJ)": 13.21, "CCSD(T)": 13.17}, {"member": "e⁻ + VO2 → VO⁺ + O + 2 e⁻", "note": "ωB97M-V is 0.45 eV from CCSD(T) for this value, so the main value is unsure. CCSD(T) is unsure, since its triples move it by 0.93 eV for this value.", "ωB97M-V": 12.56, "PBE0-D3(BJ)": 12.63, "r²SCAN-D4": 13.41, "B2GP-PLYP-D3(BJ)": 12.97, "CCSD(T)": 13.01}, {"member": "e⁻ + NbO2 → NbO⁺ + O + 2 e⁻", "note": "ωB97M-V is 0.48 eV from CCSD(T) for this value, so the main value is unsure. CCSD(T) is unsure, since its triples move it by 0.74 eV for this value.", "ωB97M-V": 13.35, "PBE0-D3(BJ)": 13.53, "r²SCAN-D4": 14.11, "B2GP-PLYP-D3(BJ)": 13.85, "CCSD(T)": 13.83}, {"member": "e⁻ + TaO2 → TaO⁺ + O + 2 e⁻", "ωB97M-V": 14.58, "PBE0-D3(BJ)": 14.59, "r²SCAN-D4": 14.89, "B2GP-PLYP-D3(BJ)": 14.75, "CCSD(T)": 14.65}, {"member": "e⁻ + CrO2 → CrO⁺ + O + 2 e⁻", "note": "ωB97M-V is 0.63 eV from CCSD(T) for this value, so the main value is unsure. CCSD(T) is unsure, since its triples move it by 1.30 eV for this value. Its own record has more doubts.", "ωB97M-V": 13.07, "PBE0-D3(BJ)": 13.17, "r²SCAN-D4": 13.86, "B2GP-PLYP-D3(BJ)": 14.27, "CCSD(T)": 13.7}, {"member": "e⁻ + MoO2 → MoO⁺ + O + 2 e⁻", "note": "The methods disagree on the spin of MoO⁺: the doublet is lower in ωB97M-V, by up to 0.10 eV. The relaxed MoO⁺ is taken as the quartet in every method. CCSD(T) is unsure, since its triples move it by 0.70 eV for this value.", "ωB97M-V": 13.79, "PBE0-D3(BJ)": 13.79, "r²SCAN-D4": 14.23, "B2GP-PLYP-D3(BJ)": 14.04, "CCSD(T)": 13.89}, {"member": "e⁻ + WO2 → WO⁺ + O + 2 e⁻", "note": "CCSD(T) is unsure, since its triples move it by 0.71 eV for this value. In ωB97M-V, WO2 is a mixture of spins (⟨S²⟩ is 0.44, against 0.00 for a pure singlet), and no energy is corrected for that.", "ωB97M-V": 14.63, "PBE0-D3(BJ)": 14.49, "r²SCAN-D4": 14.91, "B2GP-PLYP-D3(BJ)": 14.77, "CCSD(T)": 14.68}, {"member": "e⁻ + MnO2 → MnO⁺ + O + 2 e⁻", "note": "ωB97M-V is 0.75 eV from CCSD(T) for this value, so the main value is unsure. CCSD(T) is unsure, since its triples move it by 1.63 eV for this value. Its own record has more doubts.", "ωB97M-V": 12.35, "PBE0-D3(BJ)": 12.48, "r²SCAN-D4": 13.64, "B2GP-PLYP-D3(BJ)": 12.63, "CCSD(T)": 13.1}, {"member": "e⁻ + ReO2 → ReO⁺ + O + 2 e⁻", "note": "The methods disagree on the spin of ReO⁺: the triplet is lower in B2GP-PLYP-D3(BJ), by up to 0.37 eV. The relaxed ReO⁺ is taken as the quintet in every method. The methods disagree on the spin of ReO⁺: the singlet is lower in B2GP-PLYP-D3(BJ), by up to 0.14 eV. The relaxed ReO⁺ is taken as the quintet in every method. Its own record has more doubts.", "ωB97M-V": 15.16, "PBE0-D3(BJ)": 15.11, "r²SCAN-D4": 15.51, "B2GP-PLYP-D3(BJ)": 15.66, "CCSD(T)": 15.2}, {"member": "e⁻ + FeO2 → FeO⁺ + O + 2 e⁻", "note": "ωB97M-V is 0.54 eV from CCSD(T) for this value, so the main value is unsure. CCSD(T) is unsure, since its triples move it by 1.11 eV for this value. Its own record has more doubts.", "ωB97M-V": 12.27, "PBE0-D3(BJ)": 12.38, "r²SCAN-D4": 13.3, "B2GP-PLYP-D3(BJ)": 12.15, "CCSD(T)": 12.81}, {"member": "e⁻ + RuO2 → RuO⁺ + O + 2 e⁻", "note": "The methods disagree on the spin of RuO⁺: the quartet is lower in PBE0-D3(BJ) and r²SCAN-D4, by up to 0.39 eV. The relaxed RuO⁺ is taken as the doublet in every method. ωB97M-V is 0.50 eV from CCSD(T) for this value, so the main value is unsure. Its own record has more doubts.", "ωB97M-V": 13.56, "PBE0-D3(BJ)": 13.77, "r²SCAN-D4": 14.3, "B2GP-PLYP-D3(BJ)": 14.01, "CCSD(T)": 14.05}, {"member": "e⁻ + OsO2 → OsO⁺ + O + 2 e⁻", "note": "CCSD(T) is unsure, since its triples move it by 0.94 eV for this value. The quartet of OsO⁺ lies too close to its sextet to be sure of its spin. Its own record has more doubts.", "ωB97M-V": 15.24, "PBE0-D3(BJ)": 15.11, "r²SCAN-D4": 15.66, "B2GP-PLYP-D3(BJ)": 15.57, "CCSD(T)": 15.34}, {"member": "e⁻ + CoO2 → CoO⁺ + O + 2 e⁻", "note": "The sextet of CoO2 lies too close to its quartet to be sure of its spin. In ωB97M-V, CoO2 is a mixture of spins (⟨S²⟩ is 4.63, against 3.75 for a pure quartet), and no energy is corrected for that.", "ωB97M-V": 12.01, "PBE0-D3(BJ)": 12.09, "r²SCAN-D4": 12.52, "B2GP-PLYP-D3(BJ)": 12.04, "CCSD(T)": 11.97}, {"member": "e⁻ + RhO2 → RhO⁺ + O + 2 e⁻", "note": "ωB97M-V is 1.00 eV from CCSD(T) for this value, so the main value is unsure. CCSD(T) is unsure, since its triples move it by 1.33 eV for this value.", "ωB97M-V": 12.33, "PBE0-D3(BJ)": 12.66, "r²SCAN-D4": 13.46, "B2GP-PLYP-D3(BJ)": 13.45, "CCSD(T)": 13.33}, {"member": "e⁻ + IrO2 → IrO⁺ + O + 2 e⁻", "note": "ωB97M-V is 0.40 eV from CCSD(T) for this value, so the main value is unsure. CCSD(T) is unsure, since its triples move it by 1.09 eV for this value. Its own record has more doubts.", "ωB97M-V": 14.59, "PBE0-D3(BJ)": 14.55, "r²SCAN-D4": 14.92, "B2GP-PLYP-D3(BJ)": 15.24, "CCSD(T)": 15.0}, {"member": "e⁻ + NiO2 → NiO⁺ + O + 2 e⁻", "note": "The methods disagree on the spin of NiO2: in CCSD(T) the triplet, at the anion's structure, is 0.06 eV below the relaxed quintet that is given, in electronic energy. The methods disagree on the spin of NiO2: the triplet is lower in r²SCAN-D4, by up to 0.21 eV. The relaxed NiO2 is taken as the quintet in every method. The methods disagree on the spin of NiO2: the singlet is lower in r²SCAN-D4, by up to 0.29 eV. The relaxed NiO2 is taken as the quintet in every method.", "ωB97M-V": 12.08, "PBE0-D3(BJ)": 12.16, "r²SCAN-D4": 12.47, "B2GP-PLYP-D3(BJ)": 11.59, "CCSD(T)": 11.85}, {"member": "e⁻ + PdO2 → PdO⁺ + O + 2 e⁻", "note": "The quintet of PdO2 lies too close to its triplet to be sure of its spin. The singlet of PdO2 lies too close to its triplet to be sure of its spin. Its own record has more doubts.", "ωB97M-V": 11.19, "PBE0-D3(BJ)": 11.47, "r²SCAN-D4": 12.03, "B2GP-PLYP-D3(BJ)": 11.33}, {"member": "e⁻ + PtO2 → PtO⁺ + O + 2 e⁻", "note": "ωB97M-V is 1.16 eV from CCSD(T) for this value, so the main value is unsure. CCSD(T) is unsure, since its triples move it by 1.34 eV for this value.", "ωB97M-V": 13.97, "PBE0-D3(BJ)": 14.26, "r²SCAN-D4": 15.1, "B2GP-PLYP-D3(BJ)": 15.5, "CCSD(T)": 15.13}, {"member": "e⁻ + CuO2 → CuO⁺ + O + 2 e⁻", "note": "The double hybrid lies 0.73 eV outside the other functionals' range for this value. Either side may be wrong, as where one determinant describes a species badly. The doublet of CuO2 lies too close to its quartet to be sure of its spin.", "ωB97M-V": 11.81, "PBE0-D3(BJ)": 12.0, "r²SCAN-D4": 12.68, "B2GP-PLYP-D3(BJ)": 11.08, "CCSD(T)": 11.81}, {"member": "e⁻ + BO2 → BO⁺ + O + 2 e⁻", "ωB97M-V": 18.64, "PBE0-D3(BJ)": 18.9, "r²SCAN-D4": 19.07, "B2GP-PLYP-D3(BJ)": 18.46, "CCSD(T)": 18.44}, {"member": "e⁻ + GaO2 → GaO⁺ + O + 2 e⁻", "note": "ωB97M-V is 0.37 eV from CCSD(T) for this value, so the main value is unsure.", "ωB97M-V": 12.74, "PBE0-D3(BJ)": 12.8, "r²SCAN-D4": 13.32, "B2GP-PLYP-D3(BJ)": 13.01, "CCSD(T)": 13.11}, {"member": "e⁻ + InO2 → InO⁺ (as loosely held pieces) + O + 2 e⁻", "note": "InO⁺ has 1 stretched or broken In–O bond (2.92 Å). Without the long bond, its pieces are In (Hirshfeld charge +0.88) and O (Hirshfeld charge +0.12). So this value isn't comparable with an intact ion's. CCSD(T) is unsure, since its triples move it by 0.68 eV for this value.", "ωB97M-V": 11.15, "PBE0-D3(BJ)": 11.2, "r²SCAN-D4": 11.9, "B2GP-PLYP-D3(BJ)": 11.18, "CCSD(T)": 11.29}, {"member": "e⁻ + CO2 → CO⁺ + O + 2 e⁻", "ωB97M-V": 19.65, "PBE0-D3(BJ)": 19.69, "r²SCAN-D4": 19.68, "B2GP-PLYP-D3(BJ)": 19.51, "CCSD(T)": 19.35}, {"member": "e⁻ + SiO2 → SiO⁺ + O + 2 e⁻", "ωB97M-V": 15.74, "PBE0-D3(BJ)": 15.7, "r²SCAN-D4": 15.91, "B2GP-PLYP-D3(BJ)": 15.98, "CCSD(T)": 15.9}, {"member": "e⁻ + GeO2 → GeO⁺ + O + 2 e⁻", "note": "ωB97M-V is 0.55 eV from CCSD(T) for this value, so the main value is unsure. CCSD(T) is unsure, since its triples move it by 0.64 eV for this value.", "ωB97M-V": 13.49, "PBE0-D3(BJ)": 13.61, "r²SCAN-D4": 14.03, "B2GP-PLYP-D3(BJ)": 13.95, "CCSD(T)": 14.04}, {"member": "e⁻ + SnO2 → SnO⁺ + O + 2 e⁻", "note": "ωB97M-V is 0.50 eV from CCSD(T) for this value, so the main value is unsure. CCSD(T) is unsure, since its triples move it by 0.75 eV for this value.", "ωB97M-V": 11.72, "PBE0-D3(BJ)": 11.78, "r²SCAN-D4": 12.2, "B2GP-PLYP-D3(BJ)": 12.11, "CCSD(T)": 12.22}, {"member": "e⁻ + PbO2 → PbO⁺ + O + 2 e⁻", "note": "ωB97M-V is 0.48 eV from CCSD(T) for this value, so the main value is unsure. CCSD(T) is unsure, since its triples move it by 0.78 eV for this value.", "ωB97M-V": 10.55, "PBE0-D3(BJ)": 10.61, "r²SCAN-D4": 10.99, "B2GP-PLYP-D3(BJ)": 10.93, "CCSD(T)": 11.03}, {"member": "e⁻ + NO2 → NO⁺ + O + 2 e⁻", "ωB97M-V": 12.45, "PBE0-D3(BJ)": 12.94, "r²SCAN-D4": 13.2, "B2GP-PLYP-D3(BJ)": 12.44, "CCSD(T)": 12.22}, {"member": "e⁻ + PO2 → PO⁺ + O + 2 e⁻", "ωB97M-V": 13.41, "PBE0-D3(BJ)": 13.75, "r²SCAN-D4": 14.05, "B2GP-PLYP-D3(BJ)": 13.49, "CCSD(T)": 13.46}, {"member": "e⁻ + AsO2 → AsO⁺ + O + 2 e⁻", "ωB97M-V": 11.84, "PBE0-D3(BJ)": 12.1, "r²SCAN-D4": 12.43, "B2GP-PLYP-D3(BJ)": 11.83, "CCSD(T)": 11.89}, {"member": "e⁻ + SbO2 → SbO⁺ + O + 2 e⁻", "ωB97M-V": 11.15, "PBE0-D3(BJ)": 11.23, "r²SCAN-D4": 11.48, "B2GP-PLYP-D3(BJ)": 10.85, "CCSD(T)": 10.97}, {"member": "e⁻ + SO2 → SO⁺ + O + 2 e⁻", "ωB97M-V": 15.82, "PBE0-D3(BJ)": 15.84, "r²SCAN-D4": 15.99, "B2GP-PLYP-D3(BJ)": 15.69, "CCSD(T)": 15.77}, {"member": "e⁻ + SeO2 → SeO⁺ + O + 2 e⁻", "ωB97M-V": 13.96, "PBE0-D3(BJ)": 14.04, "r²SCAN-D4": 14.28, "B2GP-PLYP-D3(BJ)": 13.96, "CCSD(T)": 14.08}, {"member": "e⁻ + TeO2 → TeO⁺ + O + 2 e⁻", "ωB97M-V": 12.9, "PBE0-D3(BJ)": 12.95, "r²SCAN-D4": 13.22, "B2GP-PLYP-D3(BJ)": 12.92, "CCSD(T)": 13.06}, {"member": "e⁻ + ClO2 → ClO⁺ + O + 2 e⁻", "ωB97M-V": 13.24, "PBE0-D3(BJ)": 13.36, "r²SCAN-D4": 13.5, "B2GP-PLYP-D3(BJ)": 13.21, "CCSD(T)": 13.22}, {"member": "e⁻ + IO2 → IO⁺ + O + 2 e⁻", "ωB97M-V": 12.01, "PBE0-D3(BJ)": 12.07, "r²SCAN-D4": 12.29, "B2GP-PLYP-D3(BJ)": 12.09, "CCSD(T)": 12.21}], "agreement": {"margin": 0.05, "all methods": {"on_each_member's_sign": {"agree": 37, "disagree": 0}, "on_each_pair's_order": {"agree": 583, "disagree": 59, "too_close_to_tell": 24}}, "PBE0-D3(BJ) against ωB97M-V": {"on_each_member's_sign": {"agree": 37, "disagree": 0}, "on_each_pair's_order": {"agree": 642, "disagree": 3, "too_close_to_tell": 21}, "mean_difference": 0.101, "mean_absolute_difference_as_percent_of_the_mean_size": 1.0, "mean_absolute_difference_in_changes_between_members_as_percent_of_their_mean_size": 7.4}, "r²SCAN-D4 against ωB97M-V": {"on_each_member's_sign": {"agree": 37, "disagree": 0}, "on_each_pair's_order": {"agree": 616, "disagree": 27, "too_close_to_tell": 23}, "mean_difference": 0.546, "mean_absolute_difference_as_percent_of_the_mean_size": 4.1, "mean_absolute_difference_in_changes_between_members_as_percent_of_their_mean_size": 16.6}, "B2GP-PLYP-D3(BJ) against ωB97M-V": {"on_each_member's_sign": {"agree": 37, "disagree": 0}, "on_each_pair's_order": {"agree": 609, "disagree": 36, "too_close_to_tell": 21}, "mean_difference": 0.208, "mean_absolute_difference_as_percent_of_the_mean_size": 2.4, "mean_absolute_difference_in_changes_between_members_as_percent_of_their_mean_size": 22.6}, "CCSD(T) against ωB97M-V": {"on_each_member's_sign": {"agree": 36, "disagree": 0}, "on_each_pair's_order": {"agree": 579, "disagree": 28, "too_close_to_tell": 23}, "mean_difference": 0.221, "mean_absolute_difference_as_percent_of_the_mean_size": 2.2, "mean_absolute_difference_in_changes_between_members_as_percent_of_their_mean_size": 19.0}}}, {"quantity": "the threshold at 0 K of dissociative attachment, with the electron on what remains, in eV", "methods_and_checks": ["A threshold is the least energy that an electron has to bring for the parts at rest, with no barrier or resonance calculated, and a negative one means that the step gives out energy. Single points in PySCF, in a triple-zeta basis with diffuse functions (quadruple zeta for CCSD(T)), on ωB97X-D3(BJ) structures, with a shared spin–orbit shift and, unless the value is vertical, zero-point energy. A member may never have been made. Each ion has the lowest form that any start reached. Other isomers weren't searched for, and may lie lower. Thresholds of attachment aren't checked against measurements."], "members": [{"member": "e⁻ + ZrO2 → ZrO⁻ + O", "ωB97M-V": 5.27, "PBE0-D3(BJ)": 5.26, "r²SCAN-D4": 5.55, "B2GP-PLYP-D3(BJ)": 5.45, "CCSD(T)": 5.23}, {"member": "e⁻ + HfO2 → HfO⁻ + O", "ωB97M-V": 4.75, "PBE0-D3(BJ)": 4.74, "r²SCAN-D4": 5.02, "B2GP-PLYP-D3(BJ)": 4.97, "CCSD(T)": 4.73}, {"member": "e⁻ + VO2 → VO⁻ + O", "note": "CCSD(T) is unsure, since its triples move it by 0.84 eV for this value. In the reference determinant of CCSD(T), VO⁻ is a mixture of spins (⟨S²⟩ is 2.18, against 2.00 for a pure triplet), which makes CCSD(T) and B2GP-PLYP-D3(BJ) less sure.", "ωB97M-V": 4.21, "PBE0-D3(BJ)": 4.24, "r²SCAN-D4": 4.95, "B2GP-PLYP-D3(BJ)": 4.79, "CCSD(T)": 4.53}, {"member": "e⁻ + NbO2 → NbO⁻ + O", "note": "In the reference determinant of B2GP-PLYP-D3(BJ), NbO⁻ is a mixture of spins (⟨S²⟩ is 2.24, against 2.00 for a pure triplet), which makes B2GP-PLYP-D3(BJ) less sure.", "ωB97M-V": 5.21, "PBE0-D3(BJ)": 5.34, "r²SCAN-D4": 5.77, "B2GP-PLYP-D3(BJ)": 5.71, "CCSD(T)": 5.38}, {"member": "e⁻ + TaO2 → TaO⁻ + O", "note": "In the reference determinant of B2GP-PLYP-D3(BJ), TaO⁻ is a mixture of spins (⟨S²⟩ is 2.22, against 2.00 for a pure triplet), which makes B2GP-PLYP-D3(BJ) less sure.", "ωB97M-V": 5.72, "PBE0-D3(BJ)": 5.84, "r²SCAN-D4": 6.24, "B2GP-PLYP-D3(BJ)": 6.19, "CCSD(T)": 5.79}, {"member": "e⁻ + CrO2 → CrO⁻ + O", "note": "The methods disagree on the spin of CrO⁻: the quartet is lower in ωB97M-V, by up to 0.02 eV. The relaxed CrO⁻ is taken as the sextet in every method. ωB97M-V is 0.55 eV from CCSD(T) for this value, so the main value is unsure. Its own record has more doubts.", "ωB97M-V": 3.88, "PBE0-D3(BJ)": 3.78, "r²SCAN-D4": 4.19, "B2GP-PLYP-D3(BJ)": 4.57, "CCSD(T)": 4.43}, {"member": "e⁻ + MoO2 → MoO⁻ + O", "note": "The methods disagree on the spin of MoO⁻: the sextet is lower in PBE0-D3(BJ) and r²SCAN-D4, by up to 0.23 eV. The relaxed MoO⁻ is taken as the quartet in every method.", "ωB97M-V": 5.07, "PBE0-D3(BJ)": 5.24, "r²SCAN-D4": 5.67, "B2GP-PLYP-D3(BJ)": 5.59, "CCSD(T)": 5.24}, {"member": "e⁻ + WO2 → WO⁻ + O", "note": "In ωB97M-V, WO2 is a mixture of spins (⟨S²⟩ is 0.44, against 0.00 for a pure singlet), and no energy is corrected for that.", "ωB97M-V": 5.57, "PBE0-D3(BJ)": 5.7, "r²SCAN-D4": 6.16, "B2GP-PLYP-D3(BJ)": 6.05, "CCSD(T)": 5.78}, {"member": "e⁻ + MnO2 → MnO⁻ + O", "note": "ωB97M-V is 0.69 eV from CCSD(T) for this value, so the main value is unsure. CCSD(T) is unsure, since its triples move it by 1.13 eV for this value. Its own record has more doubts.", "ωB97M-V": 2.38, "PBE0-D3(BJ)": 2.68, "r²SCAN-D4": 3.59, "B2GP-PLYP-D3(BJ)": 2.74, "CCSD(T)": 3.07}, {"member": "e⁻ + ReO2 → ReO⁻ + O", "ωB97M-V": 4.93, "PBE0-D3(BJ)": 5.2, "r²SCAN-D4": 5.67, "B2GP-PLYP-D3(BJ)": 5.42, "CCSD(T)": 5.17}, {"member": "e⁻ + FeO2 → FeO⁻ + O", "note": "ωB97M-V is 0.82 eV from CCSD(T) for this value, so the main value is unsure. CCSD(T) is unsure, since its triples move it by 0.90 eV for this value. Its own record has more doubts.", "ωB97M-V": 2.03, "PBE0-D3(BJ)": 2.37, "r²SCAN-D4": 3.22, "B2GP-PLYP-D3(BJ)": 2.38, "CCSD(T)": 2.84}, {"member": "e⁻ + RuO2 → RuO⁻ + O", "note": "CCSD(T) is unsure, since its triples move it by 0.88 eV for this value. In the reference determinant of B2GP-PLYP-D3(BJ), RuO⁻ is a mixture of spins (⟨S²⟩ is 4.10, against 3.75 for a pure quartet), which makes B2GP-PLYP-D3(BJ) less sure.", "ωB97M-V": 3.91, "PBE0-D3(BJ)": 3.78, "r²SCAN-D4": 3.9, "B2GP-PLYP-D3(BJ)": 4.4, "CCSD(T)": 4.08}, {"member": "e⁻ + OsO2 → OsO⁻ + O", "ωB97M-V": 4.21, "PBE0-D3(BJ)": 4.33, "r²SCAN-D4": 4.72, "B2GP-PLYP-D3(BJ)": 4.63, "CCSD(T)": 4.42}, {"member": "e⁻ + CoO2 → CoO⁻ + O", "note": "The sextet of CoO2 lies too close to its quartet to be sure of its spin. In ωB97M-V, CoO2 is a mixture of spins (⟨S²⟩ is 4.63, against 3.75 for a pure quartet), and no energy is corrected for that. Its own record has more doubts.", "ωB97M-V": 1.81, "PBE0-D3(BJ)": 1.93, "r²SCAN-D4": 2.29, "B2GP-PLYP-D3(BJ)": 2.02, "CCSD(T)": 1.72}, {"member": "e⁻ + RhO2 → RhO⁻ + O", "note": "ωB97M-V is 0.60 eV from CCSD(T) for this value, so the main value is unsure. CCSD(T) is unsure, since its triples move it by 1.00 eV for this value. Its own record has more doubts.", "ωB97M-V": 2.54, "PBE0-D3(BJ)": 2.61, "r²SCAN-D4": 3.1, "B2GP-PLYP-D3(BJ)": 3.32, "CCSD(T)": 3.13}, {"member": "e⁻ + IrO2 → IrO⁻ + O", "note": "CCSD(T) is unsure, since its triples move it by 0.69 eV for this value.", "ωB97M-V": 3.34, "PBE0-D3(BJ)": 3.31, "r²SCAN-D4": 3.56, "B2GP-PLYP-D3(BJ)": 3.76, "CCSD(T)": 3.54}, {"member": "e⁻ + NiO2 → NiO⁻ + O", "note": "The methods disagree on the spin of NiO2: in CCSD(T) the triplet, at the anion's structure, is 0.06 eV below the relaxed quintet that is given, in electronic energy. The methods disagree on the spin of NiO2: the triplet is lower in r²SCAN-D4, by up to 0.21 eV. The relaxed NiO2 is taken as the quintet in every method. The methods disagree on the spin of NiO2: the singlet is lower in r²SCAN-D4, by up to 0.29 eV. The relaxed NiO2 is taken as the quintet in every method. Its own record has more doubts.", "ωB97M-V": 1.63, "PBE0-D3(BJ)": 1.61, "r²SCAN-D4": 1.71, "B2GP-PLYP-D3(BJ)": 1.25, "CCSD(T)": 1.24}, {"member": "e⁻ + PdO2 → PdO⁻ + O", "note": "The quintet of PdO2 lies too close to its triplet to be sure of its spin. The singlet of PdO2 lies too close to its triplet to be sure of its spin. Its own record has more doubts.", "ωB97M-V": 0.88, "PBE0-D3(BJ)": 1.07, "r²SCAN-D4": 1.46, "B2GP-PLYP-D3(BJ)": 1.0}, {"member": "e⁻ + PtO2 → PtO⁻ + O", "note": "ωB97M-V is 0.77 eV from CCSD(T) for this value, so the main value is unsure. CCSD(T) is unsure, since its triples move it by 1.01 eV for this value.", "ωB97M-V": 2.23, "PBE0-D3(BJ)": 2.39, "r²SCAN-D4": 2.96, "B2GP-PLYP-D3(BJ)": 3.33, "CCSD(T)": 3.0}, {"member": "e⁻ + CuO2 → CuO⁻ + O", "note": "ωB97M-V is 0.50 eV from CCSD(T) for this value, so the main value is unsure. The double hybrid lies 1.44 eV outside the other functionals' range for this value. Either side may be wrong, as where one determinant describes a species badly. Its own record has more doubts.", "ωB97M-V": 1.15, "PBE0-D3(BJ)": 1.31, "r²SCAN-D4": 1.59, "B2GP-PLYP-D3(BJ)": -0.29, "CCSD(T)": 0.65}, {"member": "e⁻ + BO2 → BO⁻ + O", "ωB97M-V": 3.01, "PBE0-D3(BJ)": 3.25, "r²SCAN-D4": 3.48, "B2GP-PLYP-D3(BJ)": 2.96, "CCSD(T)": 2.9}, {"member": "e⁻ + GaO2 → GaO⁻ + O", "ωB97M-V": 0.43, "PBE0-D3(BJ)": 0.63, "r²SCAN-D4": 0.92, "B2GP-PLYP-D3(BJ)": 0.43, "CCSD(T)": 0.43}, {"member": "e⁻ + InO2 → InO⁻ + O", "ωB97M-V": 0.14, "PBE0-D3(BJ)": 0.26, "r²SCAN-D4": 0.53, "B2GP-PLYP-D3(BJ)": -0.04, "CCSD(T)": 0.03}, {"member": "e⁻ + SiO2 → SiO⁻ + O", "ωB97M-V": 4.24, "PBE0-D3(BJ)": 4.04, "r²SCAN-D4": 4.28, "B2GP-PLYP-D3(BJ)": 4.31, "CCSD(T)": 4.26}, {"member": "e⁻ + GeO2 → GeO⁻ + O", "ωB97M-V": 2.59, "PBE0-D3(BJ)": 2.57, "r²SCAN-D4": 2.76, "B2GP-PLYP-D3(BJ)": 2.77, "CCSD(T)": 2.78}, {"member": "e⁻ + SnO2 → SnO⁻ + O", "ωB97M-V": 1.63, "PBE0-D3(BJ)": 1.63, "r²SCAN-D4": 1.84, "B2GP-PLYP-D3(BJ)": 1.77, "CCSD(T)": 1.82}, {"member": "e⁻ + PbO2 → PbO⁻ + O", "ωB97M-V": 0.77, "PBE0-D3(BJ)": 0.79, "r²SCAN-D4": 0.99, "B2GP-PLYP-D3(BJ)": 0.83, "CCSD(T)": 0.94}, {"member": "e⁻ + NO2 → NO⁻ + O", "ωB97M-V": 2.99, "PBE0-D3(BJ)": 3.17, "r²SCAN-D4": 3.31, "B2GP-PLYP-D3(BJ)": 3.05, "CCSD(T)": 3.01}, {"member": "e⁻ + PO2 → PO⁻ + O", "ωB97M-V": 4.06, "PBE0-D3(BJ)": 3.91, "r²SCAN-D4": 4.12, "B2GP-PLYP-D3(BJ)": 4.05, "CCSD(T)": 4.04}, {"member": "e⁻ + AsO2 → AsO⁻ + O", "ωB97M-V": 2.23, "PBE0-D3(BJ)": 2.2, "r²SCAN-D4": 2.45, "B2GP-PLYP-D3(BJ)": 2.33, "CCSD(T)": 2.38}, {"member": "e⁻ + SbO2 → SbO⁻ + O", "ωB97M-V": 1.5, "PBE0-D3(BJ)": 1.43, "r²SCAN-D4": 1.62, "B2GP-PLYP-D3(BJ)": 1.47, "CCSD(T)": 1.52}, {"member": "e⁻ + SO2 → SO⁻ + O", "ωB97M-V": 4.39, "PBE0-D3(BJ)": 4.25, "r²SCAN-D4": 4.43, "B2GP-PLYP-D3(BJ)": 4.36, "CCSD(T)": 4.43}, {"member": "e⁻ + SeO2 → SeO⁻ + O", "ωB97M-V": 2.53, "PBE0-D3(BJ)": 2.5, "r²SCAN-D4": 2.77, "B2GP-PLYP-D3(BJ)": 2.77, "CCSD(T)": 2.8}, {"member": "e⁻ + TeO2 → TeO⁻ + O", "note": "ωB97M-V is 0.39 eV from CCSD(T) for this value, so the main value is unsure.", "ωB97M-V": 1.83, "PBE0-D3(BJ)": 1.82, "r²SCAN-D4": 2.14, "B2GP-PLYP-D3(BJ)": 2.24, "CCSD(T)": 2.22}, {"member": "e⁻ + ClO2 → ClO⁻ + O", "ωB97M-V": 0.23, "PBE0-D3(BJ)": 0.5, "r²SCAN-D4": 0.77, "B2GP-PLYP-D3(BJ)": 0.24, "CCSD(T)": 0.17}, {"member": "e⁻ + IO2 → IO⁻ + O", "ωB97M-V": -0.11, "PBE0-D3(BJ)": 0.11, "r²SCAN-D4": 0.49, "B2GP-PLYP-D3(BJ)": 0.14, "CCSD(T)": 0.16}], "agreement": {"margin": 0.05, "all methods": {"on_each_member's_sign": {"agree": 33, "disagree": 2, "too_close_to_tell": 1}, "on_each_pair's_order": {"agree": 574, "disagree": 39, "too_close_to_tell": 17}}, "PBE0-D3(BJ) against ωB97M-V": {"on_each_member's_sign": {"agree": 35, "disagree": 1}, "on_each_pair's_order": {"agree": 610, "disagree": 6, "too_close_to_tell": 14}, "mean_difference": 0.0725, "mean_absolute_difference_as_percent_of_the_mean_size": 4.4, "mean_absolute_difference_in_changes_between_members_as_percent_of_their_mean_size": 8.1}, "r²SCAN-D4 against ωB97M-V": {"on_each_member's_sign": {"agree": 35, "disagree": 1}, "on_each_pair's_order": {"agree": 597, "disagree": 18, "too_close_to_tell": 15}, "mean_difference": 0.418, "mean_absolute_difference_as_percent_of_the_mean_size": 14.6, "mean_absolute_difference_in_changes_between_members_as_percent_of_their_mean_size": 15.9}, "B2GP-PLYP-D3(BJ) against ωB97M-V": {"on_each_member's_sign": {"agree": 33, "disagree": 2, "too_close_to_tell": 1}, "on_each_pair's_order": {"agree": 588, "disagree": 24, "too_close_to_tell": 18}, "mean_difference": 0.216, "mean_absolute_difference_as_percent_of_the_mean_size": 11.6, "mean_absolute_difference_in_changes_between_members_as_percent_of_their_mean_size": 20.5}, "CCSD(T) against ωB97M-V": {"on_each_member's_sign": {"agree": 33, "disagree": 1, "too_close_to_tell": 1}, "on_each_pair's_order": {"agree": 556, "disagree": 19, "too_close_to_tell": 20}, "mean_difference": 0.159, "mean_absolute_difference_as_percent_of_the_mean_size": 8.0, "mean_absolute_difference_in_changes_between_members_as_percent_of_their_mean_size": 15.8}}}]}